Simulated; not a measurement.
{"formula": "Mn2Co2Ir2AlSi", "space_group": "P-4m2", "property": "magnetic moments under pressure", "method": {"name": "r²SCAN, from cells of slightly less and more volume with the shape and atoms relaxed, at 0 K", "program": "dft", "known_error": "In our tests of r²SCAN on three strongly magnetic metals, the net moment's fall with pressure was within 12% of the measured one in two of them, but three times too small in YFe₂, and in 29 crystals whose d ln m/d ln V was 1 or more, another meta-GGA found no magnetic order in half, and typically differed by a factor of two in the rest."}, "notes": ["The values leave out spin–orbit coupling.", "The remaining notes are on the crystal's structure and ground state.", "r²SCAN puts the magnetic metals Cr, Fe and Co too low in energy beside many of their compounds, so one that has been made can seem unstable, most of all where that element is among its competing phases.", "r²SCAN can give a metal moments that are too large, or that the real one lacks, and can choose the wrong order."], "structure": {"cell": {"a": 4.133, "c": 5.864}, "sites": [["Mn", "1a", 0, 0, 0], ["Mn", "1c", 0.5, 0.5, 0.5], ["Co", "2g", 0, 0.5, 0.2555], ["Ir", "2g", 0, 0.5, 0.7413], ["Al", "1b", 0.5, 0.5, 0], ["Si", "1d", 0, 0, 0.5]], "relaxed_in": "r²SCAN", "starting_structure": "a calculated one from the Open Quantum Materials Database"}, "values": {"log_moment_slope_with_log_volume": 0.47, "hydrostatic_bulk_modulus_GPa": 223}, "ground_state": {"method": "r²SCAN", "program": "dft", "energy_above_hull_meV_per_atom": 37, "magnetic_order": "ferromagnetic"}, "notes_on_the_results": {"notes": ["With 2% less and more volume (steps of 0.02 in ln V), and the shape and atoms relaxed, in the same magnetic order, the pressure changes by +4.69 and −4.24 GPa, which is a bulk modulus of 223 GPa. Each 1% of volume changes a by 0.32% and c by 0.36%.", "The integral of the spin density's size, which is 1.32 μB per atom, changes by −0.90% when squeezed and by +0.97% when stretched, so d ln m/d ln V is 0.47. The net moment changes by −0.026 and +0.034 μB per formula unit."]}, "run_times": {"this_property": ["r²SCAN relaxation in a fixed cell, 5 runs (8 atoms, 864 k-points, spin-polarised): from 19 s (1 step) to 47 s (4 steps) on 16 vCPUs (Intel Xeon), summing to 2.4 min."]}}